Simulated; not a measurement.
{"formula": "In3PS3", "space_group": "Pmn2_1", "property": "relaxed structure and formation energy", "method": {"name": "r²SCAN+rVV10", "program": "dft", "known_error": "On compounds with a large volume per atom in our tests, it missed measured formation enthalpies by 0.06 eV per atom and volumes by 1.7% on average. Its competing phases and elements may have used one too. Put on one zero, their energies agreed within 0.13 meV per atom in nine of ten, but about one magnetic run in fifty ended in another state."}, "notes": ["A learned potential took the relaxation's first steps, and DFT finished it. No distortion of lower symmetry was looked for, except any that an order of spins or orbitals brings, so the crystal may be unstable against one.", "The hull is built from a list of measured and predicted phases of these elements, in the same method. Most of those were relaxed by a learned potential and then loosely by DFT, which in a few left the potential's cell as it was.", "A label such as In1 counts that element's sites, in the structure's order.", "The formation energy is relative to fcc In, black P (measured enthalpies usually start from red P or else from white P, which lies higher) and orthorhombic S₈.", "Our list of phases has no other structure of this formula, so none was compared.", "The gap in r²SCAN+rVV10 is typically 20 to 30% too narrow, by our tests."], "values": {"formation_energy_eV_per_atom": -0.593, "energy_above_hull_meV_per_atom": 59, "cohesive_energy_eV_per_atom": 3.55, "band_gap_eV": 1.16, "gap_is_direct": true, "least_direct_gap_eV": 1.16, "density_g_per_cm3": 4.27, "volume_Å3_per_atom": 26.23, "magnetic_order": "none", "dimensions_of_bonding": 3, "is_polar": true, "nearest_neighbours_Å": {"In–S": 2.4, "In–P": 2.51}, "neighbours": {"In1": "1 S at 2.49 Å and 3 P (2 at 2.51 and 1 at 2.53 Å) [InSP₃ tetrahedron, angles 106 to 118°]", "In2": "4 S (1 at 2.40, 1 at 2.51 and 2 at 2.53 Å) [InS₄ tetrahedron, angles 105 to 112°]", "In3": "3 S (1 at 2.40 and 2 at 2.53 Å) and 1 P at 2.55 Å [InS₃P tetrahedron, angles 105 to 112°]", "P": "4 In (2 at 2.51, 1 at 2.53 and 1 at 2.55 Å)", "S1 and S2": "3 In at 2.49 to 2.53 Å", "S3": "2 In at 2.40 Å (103° apart)"}, "shortest_distances_of_other_pairs_Å": {"In–In": 3.75}, "lowest_mixture_of_other_formulas": [{"formula": "In2S3", "space_group": "I4_1/amd", "share_of_atoms": 0.714, "formation_energy_eV_per_atom": -0.772, "structure_is_from": "the Materials Project"}, {"formula": "InP", "space_group": "F-43m", "share_of_atoms": 0.286, "formation_energy_eV_per_atom": -0.353, "structure_is_from": "the Materials Project"}], "energy_above_that_mixture_meV_per_atom": 59}, "measured": ["Measured on In3PS3 (cubic): density 4.99 g/cm³."], "structure": {"cell": {"a": 4.019, "b": 16.034, "c": 5.698}, "sites": [["In", "2a", 0, 0.066, 0], ["In", "2a", 0, 0.5662, 0.013], ["In", "2a", 0, 0.7998, 0.0094], ["P", "2a", 0, 0.9324, 0.764], ["S", "2a", 0, 0.2002, 0.7792], ["S", "2a", 0, 0.4331, 0.7818], ["S", "2a", 0, 0.6824, 0.7483]], "relaxed_in": "r²SCAN+rVV10", "before_relaxation": {"source": "a calculated one, made by putting other elements into a structure from the Materials Project or the Crystallography Open Database and relaxing it with the learned potential PET-OMat", "space_group": "Pmn2_1", "cell": {"a": 4.08, "b": 16.357, "c": 5.885}, "sites": [["In", "2a", 0, 0.0635, 0], ["In", "2a", 0, 0.5664, 0.0106], ["In", "2a", 0, 0.8034, 0.0077], ["P", "2a", 0, 0.9331, 0.7585], ["S", "2a", 0, 0.194, 0.7703], ["S", "2a", 0, 0.4373, 0.7715], ["S", "2a", 0, 0.6843, 0.7634]]}}, "notes_on_the_results": {"notes": ["Through its 3 P and 1 S, In1 shares corners with 11 In (In–P/S–In 106 to 115°). Through its 4 S, In2 shares corners with 7 In (In–S–In 103 to 108°). Through its 1 P and 3 S, In3 shares corners with 8 In (In–S/P–In 103 to 115°).", "No moments survive from a start with parallel spins.", "The band gap is direct, at Γ."]}, "run_times": {"relaxation_and_ground_state": ["The learned potential PET-MAD, first guess at the structure, which DFT may not use (14 atoms): 12 s on 4 vCPUs (AMD EPYC).", "r²SCAN+rVV10 single point, 2 runs (14 atoms): 15 s (112 k-points) and 29 s (24 k-points, spin-polarised) on 4 vCPUs.", "r²SCAN+rVV10 relaxation (14 atoms, 24 k-points, 6 steps): 15 s on 4 vCPUs (Intel Xeon 6975P-C).", "r²SCAN+rVV10 single point with band energies (14 atoms, 24 k-points, bands at 57 k-points): 15 s on 4 vCPUs (AMD EPYC 9R45).", "r²SCAN+rVV10 single point with band energies (14 atoms, 24 k-points, bands at 4 k-points): 4 s on 16 vCPUs (AMD EPYC).", "Together these used 6.8 vCPU-minutes."]}}